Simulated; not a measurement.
{"formula": "AuSiAs", "space_group": "C2", "property": "Pockels effect", "method": {"name": "r²SCAN perturbation theory for χ⁽²⁾, the Raman tensors, the Born charges and the vibrations at Γ, in a clamped cell at 0 K and at low optical frequency", "program": "The DFT code, with our own scripts for combining those by Veithen, Gonze and Ghosez's formula", "known_error": "In our tests on three crystals whose gaps in r²SCAN are under 1.5 eV, CdSe's r was 0.9 times the measured one, GaAs's 1.4 times, and CuCl's had the wrong sign."}, "notes": ["r is in Voigt's notation, with x along a, y along b and z normal to both. Symmetry gives the entries that aren't listed, and all change sign in the inverted crystal.", "Each largest value is over all polarisations of the light and directions of the field. The field's sense, which isn't given, is the one that makes r positive, and its parts' signs follow that.", "A field E changes the refractive index n by −n³rE/2.", "The electrons' and the ions' parts are given for the six largest entries only.", "The values leave out spin–orbit coupling."], "caution": "The crystal's structure or ground state is in some doubt; see the notes after the results.", "structure": {"cell": {"a": 7.409, "b": 6.152, "c": 6.238, "beta": 119.1}, "sites": [["Au", "4c", 0.2497, 0, 0.2624], ["Si", "4c", 0.1812, 0.8664, 0.5776], ["As", "4c", 0.1881, 0.618, 0.0882]], "relaxed_in": "r²SCAN", "starting_structure": "a guess, made by putting other elements into another crystal's structure, and relaxing or resizing it with learned potentials"}, "values": {"largest_r_pm_per_V": 2.67, "largest_n3r_pm_per_V": 238, "largest_n3r_over_the_permittivity_along_the_field_pm_per_V": 11.5, "of_the_largest_r": {"light_polarised": "at θ = 38° from z and φ = 84° from x", "field": "at θ = 35° from z and φ = 114° from x", "electrons_part_pm_per_V": 2.57, "ions_part_pm_per_V": 0.1, "clamped_permittivity_along_the_field": 23.6, "vibrations_that_give_most": [{"frequency_cm-1": 367, "part_pm_per_V": 0.12, "kinetic_energy": "82% on Si and 17% on As"}, {"frequency_cm-1": 124, "part_pm_per_V": 0.1, "kinetic_energy": "56% on As and 38% on Au"}, {"frequency_cm-1": 193, "part_pm_per_V": 0.08, "kinetic_energy": "61% on As and 32% on Au"}]}, "of_the_largest_n3r": {"light_polarised": "at θ = 40° from z and φ = 105° from x", "field": "at θ = 36° from z and φ = 102° from x", "refractive_index": 4.57, "r_pm_per_V": 2.49, "electrons_part_pm_per_V": 2.4, "ions_part_pm_per_V": 0.09, "vibrations_that_give_most": [{"frequency_cm-1": 367, "part_pm_per_V": 0.11, "kinetic_energy": "82% on Si and 17% on As"}, {"frequency_cm-1": 193, "part_pm_per_V": 0.09, "kinetic_energy": "61% on As and 32% on Au"}]}, "of_the_largest_n3r_over_the_permittivity": {"light_polarised": "at θ = 43° from z and φ = 108° from x", "field": "at θ = 31° from z and φ = 42° from x", "refractive_index": 4.63, "r_pm_per_V": 2.05, "electrons_part_pm_per_V": 1.96, "ions_part_pm_per_V": 0.09, "clamped_permittivity_along_the_field": 17.7, "vibrations_that_give_most": [{"frequency_cm-1": 367, "part_pm_per_V": 0.08, "kinetic_energy": "82% on Si and 17% on As"}, {"frequency_cm-1": 124, "part_pm_per_V": 0.08, "kinetic_energy": "56% on As and 38% on Au"}]}, "r_pm_per_V": {"r32": 2.27, "r43": 2.23, "r12": -1.82, "r61": -1.14, "r41": -0.56, "r63": 0.51, "r52": -0.42, "r22": 0.1}, "electrons_parts_pm_per_V": {"r32": 2.31, "r43": 2.01, "r12": -1.66, "r61": -1.16, "r41": -0.55, "r63": 0.26}, "ions_parts_pm_per_V": {"r32": -0.05, "r43": 0.22, "r12": -0.16, "r61": 0.02, "r41": -0.01, "r63": 0.25}, "refractive_indices_for_light_polarised": {"at θ = 55° from z and φ = 0° from x": 3.544, "along b": 4.727, "at θ = 35° from z and φ = 180° from x": 4.743}}, "ground_state": {"method": "r²SCAN", "program": "dft", "energy_above_hull_meV_per_atom": 46, "magnetic_order": "none"}, "notes_on_the_results": {"notes": ["The electrons' response keeps r²SCAN's own gap, which is about 1.0 eV on its k-mesh, though a mesh can miss the band edges. The cell is clamped, as above its acoustic resonances, so the part that a piezoelectric strain adds is left out.", "The remaining notes are on the crystal's structure and ground state.", "The crystal lies 46 meV per atom above another structure of this formula, one from our own calculations in space group Cc.", "At its size, the gap in r²SCAN is typically 20 to 40% too narrow, by our tests, and can be under half the real one."]}, "run_times": {"this_property": ["r²SCAN DFPT Raman tensors and χ⁽²⁾ with their ground state (6 atoms, 100 k-points, 567-point k-mesh for the density and further k-points of its own for the field's response): 14 min on 16 vCPUs (AMD EPYC).", "r²SCAN DFPT Γ-point phonons, permittivity and Born charges with their ground state (6 atoms, 175 k-points, further k-points of its own for the field's response): 63 s on 16 vCPUs (AMD EPYC).", "Together these used 3.9 vCPU-hours."]}}